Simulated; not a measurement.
{"formula": "V2Se3S", "space_group": "P-6m2", "property": "magnetic moments under pressure", "method": {"name": "r²SCAN+rVV10, from cells of slightly less and more volume with the shape and atoms relaxed, at 0 K", "program": "dft", "known_error": "In our tests of r²SCAN on three strongly magnetic metals, the net moment's fall with pressure was within 12% of the measured one in two of them, but three times too small in YFe₂, and in 29 crystals whose d ln m/d ln V was 1 or more, another meta-GGA found no magnetic order in half, and typically differed by a factor of two in the rest."}, "notes": ["Its molecules, chains or layers are only weakly bound to one another, so the modulus, and any slope per GPa, is rough.", "The remaining notes are on the crystal's structure and ground state.", "r²SCAN+rVV10 can give a metal moments that are too large, or that the real one lacks, and can choose the wrong order."], "caution": "The crystal's structure or ground state is in some doubt; see the notes after the results.", "values": {"log_moment_slope_with_log_volume": 0.4, "hydrostatic_bulk_modulus_GPa": 34.9}, "structure": {"cell": {"a": 3.295, "c": 25.325}, "sites": [["V", "1a", 0, 0, 0], ["V", "1b", 0, 0, 0.5], ["V", "2h", "1/3", "2/3", 0.2452], ["Se", "2g", 0, 0, 0.1824], ["Se", "2g", 0, 0, 0.3081], ["Se", "2h", "1/3", "2/3", 0.4371], ["S", "2h", "1/3", "2/3", 0.0574]], "relaxed_in": "r²SCAN+rVV10", "starting_structure": "a calculated one from the Alexandria database"}, "ground_state": {"method": "r²SCAN+rVV10", "program": "dft", "energy_above_hull_meV_per_atom": 32, "magnetic_order": "ferrimagnetic", "kind_of_order_is_decided_in_this_method": false}, "notes_on_the_results": {"notes": ["With 2% less and more volume (steps of 0.02 in ln V), and the shape and atoms relaxed, in the same magnetic order, the pressure changes by +0.78 and −0.62 GPa, which is a bulk modulus of 34.9 GPa. Each 1% of volume changes a by 0.13% and c by 0.75%.", "The integral of the spin density's size, which is 0.50 μB per atom, changes by −0.82% when squeezed and by +0.78% when stretched, so d ln m/d ln V is 0.40. The net moment changes by +0.003 and −0.002 μB per formula unit.", "The remaining notes are on the crystal's structure and ground state.", "The magnetic order is undecided, since the lowest states are too close to rank with confidence. Its opposed V moments are equal, as in an antiferromagnet, and it counts as ferrimagnetic only because no symmetry relates their sites.", "The V ions lie on a symmetry axis and, by a rough count from the net moment, may have their d level partly filled, and no run started from a Jahn–Teller distortion that alternates from ion to ion. So r²SCAN+rVV10 could have missed a gap that needs such a distortion, or an order of the orbitals or charges.", "The ground state's bands, in r²SCAN+rVV10, touch or overlap only slightly, and that functional can close a real gap."]}, "run_times": {"this_property": ["r²SCAN+rVV10 relaxation in a fixed cell, 5 runs (12 atoms, 450 k-points, spin-polarised): from 31 s (1 step) to 72 s (5 steps) on 16 vCPUs (AMD EPYC), summing to 4.1 min."]}}